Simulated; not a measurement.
{"property": "how strain changes a hop's barrier", "host": "bixbyite Sc2O3", "formula": "Sc2O3", "defect": "an interstitial Cr", "symbol": "Cr_i", "method": "Plane-wave PAW DFT, in a supercell of 160 sites with one k-point away from Γ, Gaussian smearing of 0.01 eV and no symmetry, at 0 K and without vibrations, dispersion or spin–orbit coupling. The starts are the lowest form and the highest saddle of the lowest path for long-range travel that a search with elastic bands had found in r²SCAN, without strain and with an older build. r²SCAN relaxed the atoms to 0.005 eV/Å without strain, and to 0.01 at each strain of the series. The saddle, to twice those forces, came from a minimum-mode search that tested its curvature and order once but not its ends, and was mostly followed by relaxations across that mode and our own Newton steps along it. HSE06 and PBEsol each moved the atoms again, without strain. Each method has its own lattice and elastic constants, and its cutoff's middle is 570 eV in r²SCAN, 510 eV in HSE06 and 510 eV in PBEsol. Each relaxed cell was searched for lower electronic states, with an open shell's net spin held. A strained one starts from the unstrained structure and magnetic order, so another form may come lower under strain. Dipoles come from the stress less the perfect supercell's, averaged over the defect's own symmetry. Charged formation energies have Kumagai and Oba's correction, with r²SCAN's static permittivity and its slope in the strain. Their dipoles take the band edge's own slope, in place of the program's estimated offset. A barrier is a plain difference of energies.", "known_error": "This kind missed its check against measurements. The main methods missed five measured migration volumes, all small, by 93% of their mean size on average. Only one was in a host with a gap, germanium, where r²SCAN has the right sign but over twice the size. No saddle's anisotropy was checked. A migration volume can depend on the supercell's size, mostly in oxides and Ge. In r²SCAN a larger supercell changed 13 of 77 migration volumes by over 10% and 0.5 Å³, with a median of 19% among those. Ten of them were among the 32 in oxides, and two among the five in Ge.", "definitions": "Strain and stress are positive in tension. The conventional cell's a lies along x and its b in the plane of x and y, and tensors are listed as xx, yy, zz, yz, xz and xy. The elastic dipole is minus the formation energy's slope in the strain, with the atoms' chemical potentials fixed. The relaxation volume is that energy's slope in the pressure, where 1 Å³ is 6.24 meV/GPa. It's the crystal's change of volume at a fixed number of sites. An atom's listed neighbours are only its nearest, and may leave out bonds that are over about a tenth longer. A charged defect's values depend on where its electrons go, and have the Fermi level tied to the valence band's top unless they name the conduction band. Where a strain splits either edge, dipoles and slopes take its mean. The barrier is the saddle's energy over the lowest form's, which needn't lie beside it, and leaves out the defect's formation. The migration dipole is the saddle's less the mean over the lowest form's orientations, and a positive migration volume means that pressure raises the barrier. Under biaxial strain the crystal is a film on the named plane with a free face, and under uniaxial stress a bar along the named direction with free sides, both by linear elasticity. Slopes are for the printed orientation under each equivalent plane or direction. The series takes at each sign the one that lowers the energy most, as if the defect could turn, and does so for the form and the saddle separately, so it gives the easiest copy of this hop, which needn't be enough for long-range travel. The barrier's slopes hold only while a strain splits the lowest form's orientations by less than kT.", "notes": ["In the search its energy depended noticeably on the supercell's size.", "Another saddle on the path lay within 0.15 eV of this one, and could become the highest under strain.", "Another form lay within 0.15 eV of the lowest, and could fall below it under strain.", "This charge needn't be the stable one at a given Fermi level.", "All the methods share a supercell and k-point that needn't have the host's symmetry. Where an unpaired electron has nearly equal orbitals to choose from, that can pick one or turn the dipole.", "At some strains the program doubted the state or energy of the saddle (changed_orbitals)."], "host_crystal": {"space_group": "Ia-3", "a_b_c_Å": {"r²SCAN": [9.834, 9.834, 9.834], "HSE06": [9.825, 9.825, 9.825], "PBEsol": [9.788, 9.788, 9.788]}, "volume_per_atom_Å3": {"r²SCAN": 11.89, "HSE06": 11.85, "PBEsol": 11.72}, "bulk_modulus_GPa": {"r²SCAN": 182, "HSE06": 182, "PBEsol": 179}, "elastic_constants_in_r²SCAN_GPa": {"C11": 288, "C12": 129, "C44": 93}, "band_gap_eV": {"r²SCAN": 4.44, "HSE06": 5.71, "PBEsol": 3.86}, "gap_under_pressure_meV_per_GPa": {"r²SCAN": 8.3, "HSE06": 8.1, "PBEsol": 6.1}}, "lowest_form": {"charge": 3, "net_spin_μB": 3, "structure_in_r²SCAN": {"point_group_within_0.04_Å": "3", "in_words": "One Cr lies between the sites, with 6 O at 1.98 to 2.06 Å and 4 Sc at 2.58 to 2.60 Å. The host's other largest moves are Sc by 0.45 Å. The largest moments, in μB, are 2.56 on Cr.", "nearest_atoms_Å": ["Cr 0.00 0.00 0.00", "O 0.06 -1.98 -0.05", "O -1.98 0.05 -0.06", "O 0.05 0.06 1.98", "O 2.04 -0.22 -0.07", "O -0.22 0.07 -2.04", "O 0.07 2.04 0.22", "Sc -1.49 -1.49 1.49", "Sc 1.36 -1.36 -1.74", "Sc -1.36 1.74 -1.36", "Sc 1.74 1.36 1.36"]}, "Bader_charges_and_volumes_in_r²SCAN": "Cr +1.73 e and 7.5 Å³; the perfect host's O -1.40 e and 14.1 Å³; the perfect host's Sc +2.10 e and 8.6 Å³", "elastic_dipole_eV": {"r²SCAN": [9.4, 9.4, 9.4, -0.8, -0.8, 0.8], "HSE06": [9.5, 9.5, 9.5, -0.9, -0.9, 0.9], "PBEsol": [9.0, 9.0, 9.0, -0.6, -0.6, 0.6]}, "relaxation_volume_Å3": {"r²SCAN": 8.2, "HSE06": 8.3, "PBEsol": 8.1}, "relaxation_volume_with_the_Fermi_level_at_the_conduction_band_Å3": {"r²SCAN": 12.2, "HSE06": 12.2, "PBEsol": 11.0}}, "saddle": {"charge": 3, "net_spin_μB": 3, "structure_in_r²SCAN": {"point_group_within_0.04_Å": "1", "in_words": "One Cr lies between the sites, with 6 O at 1.86 to 2.23 Å and 1 Sc at 2.69 Å. One Sc lies between the sites, with 4 O at 1.98 to 2.04 Å, 1 O at 2.35 Å and 1 Cr at 2.69 Å. A site of Sc, which in the perfect crystal has 6 neighbours at a mean 2.12 Å, is empty, with 1 O at 1.41 Å, 1 O at 1.69 Å and 4 O at 2.38 to 2.47 Å from its middle. The host's other largest moves are O by 0.83 Å, O by 0.64 Å, O by 0.45 Å and O by 0.44 Å. The largest moments, in μB, are 2.59 on Cr.", "nearest_atoms_Å": ["Sc 1.20 0.30 0.34", "Cr -1.37 -0.23 -0.29", "O 0.47 -1.05 -1.01", "O -0.51 1.04 1.03", "O -1.37 1.12 -1.57", "O -1.24 -1.61 1.08", "O 1.74 -1.23 1.47", "O -2.92 -1.04 -1.26", "O 1.60 1.54 -1.19", "O -3.02 0.95 0.63", "O 3.34 0.86 1.14"]}, "Bader_charges_and_volumes_in_r²SCAN": "Cr +1.75 e and 7.9 Å³; Sc +1.99 e and 8.8 Å³", "elastic_dipole_eV": {"r²SCAN": [3.4, 22.1, 28.2, -9.0, 0.4, 8.9], "HSE06": [3.5, 22.1, 28.7, -9.1, 0.4, 9.7], "PBEsol": [3.9, 21.4, 27.1, -8.6, 0.4, 8.2]}, "relaxation_volume_Å3": {"r²SCAN": 15.7, "HSE06": 15.9, "PBEsol": 15.6}, "relaxation_volume_with_the_Fermi_level_at_the_conduction_band_Å3": {"r²SCAN": 19.7, "HSE06": 19.8, "PBEsol": 18.6}}, "hop": {"largest_moves_between_its_ends": "Cr by (-1.2, 0.4, 0.6) Å and Sc by (-0.8, -0.5, -0.5) Å", "barrier_eV": {"r²SCAN": 2.28, "HSE06": 2.22, "PBEsol": 2.2}, "migration_dipole_eV": {"r²SCAN": [-6.0, 12.7, 18.8, -9.0, 0.4, 8.9], "HSE06": [-6.0, 12.6, 19.2, -9.1, 0.4, 9.7], "PBEsol": [-5.1, 12.4, 18.0, -8.6, 0.4, 8.2]}, "migration_volume_Å3": {"r²SCAN": 7.5, "HSE06": 7.6, "PBEsol": 7.6}, "slopes_of_the_barrier": {"meV_per_%_of_biaxial_strain": {"(0 0 1)": {"r²SCAN": 102, "HSE06": 101, "PBEsol": 93}, "(0 1 0)": {"r²SCAN": -14, "HSE06": -21, "PBEsol": -15}, "(1 0 0)": {"r²SCAN": -370, "HSE06": -371, "PBEsol": -352}}, "meV_per_%_of_strain_under_uniaxial_stress": {"[1 1 0]": {"r²SCAN": -71, "HSE06": -82, "PBEsol": -66}, "[1 -1 0]": {"r²SCAN": 149, "HSE06": 159, "PBEsol": 136}, "[1 0 -1]": {"r²SCAN": -1, "HSE06": -4, "PBEsol": 0}, "[1 0 1]": {"r²SCAN": -10, "HSE06": -12, "PBEsol": -11}, "[0 1 -1]": {"r²SCAN": -253, "HSE06": -254, "PBEsol": -240}, "[0 1 1]": {"r²SCAN": -29, "HSE06": -28, "PBEsol": -26}}}, "classical_rates_with_an_assumed_prefactor_of_1e13_per_s": {"at_400_°C": {"log10_of_hops_per_s": {"r²SCAN": -4.1, "HSE06": -3.7, "PBEsol": -3.4}, "factor_at_1_GPa_of_pressure": {"r²SCAN": 0.45, "HSE06": 0.44, "PBEsol": 0.44}, "range_of_the_methods_in_decades": 0.6}}}, "agreement_of_the_methods": "Each of the defect's volumes and slopes has 3 methods. Of the 13 that aren't close to zero, they agree on every sign, and their range is a median 9% of the largest size.", "series_in_r²SCAN": {"hydrostatic_pressure": {"volume_change_%": [-1.5, 0.0, 1.5], "pressure_GPa": [2.83, 0.0, -2.64], "lowest_form": {"mean_distance_from_Cr_to_its_6_nearest_O_Å": [2.01, 2.015, 2.021]}, "saddle": {"mean_distance_from_Cr_to_its_4_nearest_O_Å": [1.952, 1.961, 1.966]}, "barrier_eV": [2.401, 2.277, 2.149]}, "biaxial_strain_on_(0 0 1)_unless_another_is_named": {"strain_%": [-2.0, -1.0, 0.0, 1.0, 2.0], "stress_GPa": [-6.42, -3.11, 0.0, 2.92, 5.64], "volume_change_per_unit_strain": 1.1, "lowest_form": {"mean_distance_from_Cr_to_its_6_nearest_O_Å": [2.006, 2.011, 2.015, 2.019, 2.023]}, "saddle": {"plane": ["(0 0 1)", "(0 0 1)", null, "(1 0 0)", "(1 0 0)"], "mean_distance_from_Cr_to_its_4_nearest_O_Å": [1.948, 1.955, 1.961, 1.966, 1.971]}, "barrier_eV": [2.073, 2.175, 2.277, 1.905, 1.533]}, "uniaxial_stress_along_[1 1 0]_unless_another_is_named": {"strain_%": [-1.0, 0.0, 1.0], "stress_GPa": [-2.34, 0.0, 2.25], "volume_change_per_unit_strain": 0.42, "lowest_form": {"direction": ["[1 -1 0]", null, "[1 1 0]"], "mean_distance_from_Cr_to_its_6_nearest_O_Å": [2.014, 2.015, 2.017]}, "saddle": {"direction": ["[1 -1 0]", null, "[0 1 -1]"], "mean_distance_from_Cr_to_its_4_nearest_O_Å": [1.958, 1.961, 1.965]}, "barrier_eV": [2.138, 2.277, 2.031]}}, "run_times": ["r²SCAN relaxation and search for lower states of the perfect supercell, in the DFT code (160 atoms): 311 s on 8 vCPUs (AMD EPYC).", "r²SCAN relaxation and search for lower states, in the DFT code (161 atoms): 565 s on 8 vCPUs (AMD EPYC 9755).", "r²SCAN relaxations and searches for lower states under strain of the perfect supercell, in the DFT code, 6 runs (160 atoms): 413 to 1,121 s each on 8 vCPUs (AMD EPYC).", "r²SCAN relaxations and searches for lower states under strain, in the DFT code (161 atoms): 3,105 s on 8 vCPUs (AMD EPYC 9755).", "r²SCAN saddle search and search for lower states, in the DFT code (161 atoms): 3,423 s on 8 vCPUs (AMD EPYC 9755).", "r²SCAN saddle searches and searches for lower states under strain, in the DFT code (161 atoms): 23,287 s on 8 vCPUs (AMD EPYC 9755).", "HSE06 relaxation and search for lower states of the perfect supercell, in the DFT code (160 atoms): 33 s on one H200.", "HSE06 relaxation and search for lower states, in the DFT code (161 atoms): 31 s on one H100.", "HSE06 saddle search and search for lower states, in the DFT code (161 atoms): 180 s on one H100.", "PBEsol relaxation and search for lower states of the perfect supercell, in the DFT code (160 atoms): 114 s on 8 vCPUs (AMD EPYC).", "PBEsol relaxation and search for lower states, in the DFT code (161 atoms): 313 s on 8 vCPUs (AMD EPYC 9755).", "PBEsol saddle search and search for lower states, in the DFT code (161 atoms): 357 s on 8 vCPUs (AMD EPYC 9755)."]}